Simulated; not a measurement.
{"formula": "CdPa4O10", "space_group": "I4/m", "property": "relaxed structure and formation energy", "method": {"name": "r²SCAN", "program": "dft", "known_error": "On compounds of Pa to Cm in our tests, with or without rVV10, it missed over 50 measured formation enthalpies by 0.07 to 0.08 eV per atom and 147 volumes by 2.2% on average. Its competing phases and elements may have used any of our builds. Put on one zero, their energies agreed within 0.13 meV per atom in nine of ten, but about one magnetic run in fifty ended in another state."}, "notes": ["A learned potential took the relaxation's first steps, and DFT finished it. No distortion of lower symmetry was looked for, except any that an order of spins or orbitals brings, so the crystal may be unstable against one.", "The values with spin–orbit coupling rest on a further run, with no atom moved and the spins started along c. All the others leave it out. With Pa to Cm we haven't tested the coupling's effect on the formation energy against measurement, and it can differ much between functionals and between programs.", "The hull is built from a list of measured and predicted phases of these elements, in the same method. Most of those were relaxed by a learned potential and then loosely by DFT, which in a few left the potential's cell as it was.", "In our tests the cohesive energies of Th to Cm missed by up to 1 eV per atom.", "The states at the Fermi level are averaged over about 0.1 eV.", "A label such as O1 counts that element's sites, in the structure's order.", "The formation energy is relative to hcp Cd, tetragonal Pa and O₂ molecules.", "Our list of phases has no other structure of this formula, so none was compared.", "Few compounds of Pa have been made, so a missing competing phase is likelier than usual.", "A partly filled 5f shell has several states in r²SCAN, and a calculation can end in one that is up to 0.1 eV per atom above the lowest, with another gap and another ranking of the magnetic orders.", "The moments on protactinium are the spins alone, without the orbital moment, which opposes the spin and is usually as large or larger. The real moments on protactinium, and their order, may be quite different, or they may vanish.", "Protactinium has no stable isotope, so this crystal is radioactive.", "r²SCAN can give a metal moments that are too large, or that the real one lacks, and can choose the wrong order."], "caution": "Some of these results are doubtful; see the notes after them.", "structure": {"cell": {"a": 8.569, "c": 5.421}, "sites": [["Cd", "2a", 0, 0, 0], ["Pa", "8h", 0.203, 0.3988, 0], ["O", "4d", 0, 0.5, 0.25], ["O", "16i", 0.1016, 0.2081, 0.2574]], "relaxed_in": "r²SCAN", "before_relaxation": {"source": "a calculated one from the Alexandria database", "space_group": "I4/m", "cell": {"a": 8.609, "c": 5.446}, "sites": [["Cd", "2a", 0, 0, 0], ["Pa", "8h", 0.2025, 0.3985, 0], ["O", "4d", 0, 0.5, 0.25], ["O", "16i", 0.102, 0.2086, 0.2585]]}}, "values": {"formation_energy_eV_per_atom": -3.556, "energy_above_hull_meV_per_atom": 36, "cohesive_energy_eV_per_atom": 7.22, "band_gap_eV": 0.0, "states_at_fermi_level_per_eV_per_atom": 0.36, "unenhanced_sommerfeld_coefficient_mJ_per_K2_per_mol_of_atoms": 0.85, "density_g_per_cm3": 9.98, "volume_Å3_per_atom": 13.27, "magnetic_order": "ferromagnetic", "kind_of_order_is_decided_in_this_method": true, "net_moment_μB_per_formula_unit": 2.0, "formation_energy_with_spin_orbit_eV_per_atom": -3.578, "band_gap_with_spin_orbit_eV": 0.0, "states_at_fermi_level_with_spin_orbit_per_eV_per_atom": 0.47, "dimensions_of_bonding": 3, "is_polar": false, "nearest_neighbours_Å": {"Pa–O": 2.31, "Cd–O": 2.43}, "neighbours": {"Cd": "8 O at 2.43 Å [CdO₈ cube]", "Pa": "8 O (2 at 2.31, 4 at 2.32 and 2 at 2.37 Å) [PaO₈ cube]", "O1": "4 Pa at 2.37 Å", "O2": "3 Pa (1 at 2.31 and 2 at 2.32 Å) and 1 Cd at 2.43 Å"}, "shortest_distances_of_other_pairs_Å": {"Pa–Pa": 3.8, "Cd–Pa": 3.82}, "lowest_mixture_of_other_formulas": [{"formula": "Pa2O5", "space_group": "R-3m", "share_of_atoms": 0.933, "formation_energy_eV_per_atom": -3.848, "structure_is_from": "our own calculations"}, {"formula": "Cd", "share_of_atoms": 0.067}], "energy_above_that_mixture_meV_per_atom": 36}, "notes_on_the_results": {"notes": ["Through its 8 O, Cd shares edges with 12 Pa. Through its 8 O, Pa shares edges with 3 Cd and 9 Pa.", "r²SCAN puts the filled 5f levels of protactinium too high and the empty ones too low, which can close a gap, and then makes its magnetic order unreliable. Such salts are usually insulators, so the real crystal may well have a gap.", "Spin–orbit coupling takes its largest spin moment from 0.40 to 0.26 μB."]}, "run_times": {"relaxation_and_ground_state": ["The learned potential PET-MAD, first guess at the structure, which DFT may not use (15 atoms): 12 s on 4 vCPUs (AMD EPYC).", "r²SCAN single point, 3 runs (15 atoms): from 17 s (96 k-points, light settings) to 28 s (45 k-points, spin-polarised) on 4 vCPUs (Intel Xeon), summing to 70 s.", "r²SCAN single point, 9 runs (spin-polarised): from 7 s (30 atoms, 48 k-points, light settings) to 2.1 min (60 atoms, 160 k-points) on 16 vCPUs (Intel Xeon), summing to 5.3 min.", "r²SCAN relaxation (15 atoms, 180 k-points, spin-polarised, 5 steps): 21 s on 16 vCPUs (Intel Xeon).", "r²SCAN single point, 2 runs (15 atoms, 96 k-points, spin-polarised, light settings): 42 to 64 s each on 16 vCPUs (Intel Xeon).", "r²SCAN single point with band energies, 2 runs (15 atoms, 640 k-points, spin-polarised): 29 s (bands at 35 k-points) and 41 s (bands at 191 k-points) on 16 vCPUs (Intel Xeon).", "r²SCAN single point with density of states (15 atoms, 6×6×6 k-mesh, 12×12×12 k-mesh for the density of states, spin-polarised): 24 s on 16 vCPUs (Intel Xeon).", "r²SCAN+SOC single point with density of states (15 atoms, 6×6×6 k-mesh, 12×12×12 k-mesh for the density of states): 1.7 min on 16 vCPUs (Intel Xeon).", "Together these used 2.9 vCPU-hours."]}}